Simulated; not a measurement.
{"series": "Rh(EtCp)(chd)* + O* → Rh(cyclo[C(CHCH3)CHCHCHCH])(chd)* + OH* (EtCp is ethylcyclopentadienyl, C7H9) (chd is 1,3-cyclohexadiene, C6H8), on the clean faces of conductors", "what_changes": "the face", "about": "These values are gathered from the members' own records, and the series may have further members that aren't given here. A pair of members is compared in the methods that have both. The methods disagree on it if two put it in opposite orders, each by more than any stated margin, and it's otherwise too close to tell if one is within that margin. Signs are counted likewise. A percentage is null where the mean size is within the margin. Agreement between methods doesn't show that they're right.", "quantities": [{"quantity": "the reaction's energy, in eV", "methods_and_checks": ["Plane-wave PAW DFT. rev-vdW-DF2 made the structures and vibrations, from starts that learned potentials proposed, and r²SCAN+rVV10, optB88-vdW and RPBE are single points on those structures. optB88-vdW is close kin to rev-vdW-DF2, so their agreement shows little, and RPBE has no dispersion, so it binds large fragments too weakly. A star marks what is adsorbed. Each fragment is alone in its cell on a clean face, where a film that grows is crowded and rough. Energies are electronic, with no zero-point energy unless they say so. Against 9 binding energies of H, O and small molecules on Ru, Rh and Ir, derived from measurements, the mean absolute error was 0.33 eV (29% of the mean size) in rev-vdW-DF2, 0.49 (43%) in r²SCAN+rVV10, 0.33 (29%) in optB88-vdW and 0.29 (25%) in RPBE. In rev-vdW-DF2, all of them were too strong. RPBE's error is mostly that of NH₃ and two alkanes, which it binds too weakly or not at all. In rev-vdW-DF2, 7 differences between them of over 0.2 eV (0.61 on average) were 25% off, and 100% had the right sign. So rev-vdW-DF2 missed our pass mark (0.2 eV and 25%, with differences under 50% off and 85% right in sign). Trends between faces are barely tested. No measured case had a halogen, a precursor or a large ligand, or was on Mo or a compound. In all 26 whole reactions that were checked against tabulated enthalpies (of metal halides, carbonyls and RuO₄), all four methods put the way from the gaseous precursor to the film too far uphill, by a mean 1.6 to 1.9 eV a molecule (47% to 57% of the mean size). Their spread doesn't show this error, and how it's shared among the steps is unknown."], "members": [{"member": "Rh(100)", "note": "Rh(EtCp)(chd)* is taken as it lands from the gas, with no full bond from its Rh to the slab. A form with one may be much lower, and may be the one in which it lands on another face. Rh(cyclo[C(CHCH3)CHCHCHCH])(chd)* has a ring that lies on the slab, and holds its Rh by only one carbon, so it's well on the way to splitting.", "rev-vdW-DF2": -3.2, "r²SCAN+rVV10": -3.56, "optB88-vdW": -3.1, "RPBE": -2.0}, {"member": "Rh(111)", "note": "Rh(EtCp)(chd)* is taken as it lands from the gas, with no full bond from its Rh to the slab. A form with one may be much lower, and may be the one in which it lands on another face. Rh(cyclo[C(CHCH3)CHCHCHCH])(chd)* has a ring that lies on the slab, and holds its Rh by only one carbon, so it's well on the way to splitting.", "rev-vdW-DF2": -1.85, "r²SCAN+rVV10": -2.14, "optB88-vdW": -1.82, "RPBE": -0.57}, {"member": "Rh(211)", "note": "Rh(EtCp)(chd)* has a ring that lies on the slab, and holds its Rh by only one carbon, so it's well on the way to splitting. Rh(cyclo[C(CHCH3)CHCHCHCH])(chd)* has a ring that lies on the slab, and holds its Rh by only one carbon, so it's well on the way to splitting.", "rev-vdW-DF2": -1.47, "r²SCAN+rVV10": -1.62, "optB88-vdW": -1.48, "RPBE": -1.38}], "agreement": {"margin": 0.05, "all methods but RPBE": {"on_each_member's_sign": {"agree": 3, "disagree": 0}, "on_each_pair's_order": {"agree": 3, "disagree": 0}}, "all methods": {"on_each_member's_sign": {"agree": 3, "disagree": 0}, "on_each_pair's_order": {"agree": 2, "disagree": 1}}, "r²SCAN+rVV10 against rev-vdW-DF2": {"on_each_member's_sign": {"agree": 3, "disagree": 0}, "on_each_pair's_order": {"agree": 3, "disagree": 0}, "mean_difference": -0.267, "mean_absolute_difference_as_percent_of_the_mean_size": 12.3, "mean_absolute_difference_in_changes_between_members_as_percent_of_their_mean_size": 12.1}, "optB88-vdW against rev-vdW-DF2": {"on_each_member's_sign": {"agree": 3, "disagree": 0}, "on_each_pair's_order": {"agree": 3, "disagree": 0}, "mean_difference": 0.04, "mean_absolute_difference_as_percent_of_the_mean_size": 2.1, "mean_absolute_difference_in_changes_between_members_as_percent_of_their_mean_size": 6.4}, "RPBE against rev-vdW-DF2": {"on_each_member's_sign": {"agree": 3, "disagree": 0}, "on_each_pair's_order": {"agree": 2, "disagree": 1}, "mean_difference": 0.857, "mean_absolute_difference_as_percent_of_the_mean_size": 39.4, "mean_absolute_difference_in_changes_between_members_as_percent_of_their_mean_size": 68.8}}}, {"quantity": "the barrier, as the rise from the reactants to the highest of them, the top and the products, in eV", "methods_and_checks": ["Plane-wave PAW DFT. rev-vdW-DF2 made the structures and vibrations, from starts that learned potentials proposed, and r²SCAN+rVV10, optB88-vdW and RPBE are single points on those structures. optB88-vdW is close kin to rev-vdW-DF2, so their agreement shows little, and RPBE has no dispersion, so it binds large fragments too weakly. A star marks what is adsorbed. Each fragment is alone in its cell on a clean face, where a film that grows is crowded and rough. Energies are electronic, with no zero-point energy unless they say so. Against 15 barriers of small molecules on Ru, Rh, Ir and NiAl, derived from measurements (three are those of functionals that match molecular beams, one of them RPBE), the mean absolute error was 0.41 eV (46% of the mean size) in rev-vdW-DF2, 0.50 (55%) in r²SCAN+rVV10, 0.35 (39%) in optB88-vdW and 0.16 (18%) in RPBE. On average rev-vdW-DF2 put the 7 from the gas 0.56 eV (77%) too low, the 5 splittings on the surface 0.29 eV (31%) too low and the 3 recombinations 0.28 eV (22%) too high. In rev-vdW-DF2, 29 differences between them of over 0.2 eV (0.87 on average) were 58% off, and 86% had the right sign. So rev-vdW-DF2 missed our pass mark (0.2 eV and 25%, with differences under 50% off and 85% right in sign). RPBE met it. Trends between faces are barely tested. No measured case had a halogen, a precursor or a large ligand, or was on Mo or a silicide. In all 26 whole reactions that were checked against tabulated enthalpies (of metal halides, carbonyls and RuO₄), all four methods put the way from the gaseous precursor to the film too far uphill, by a mean 1.6 to 1.9 eV a molecule (47% to 57% of the mean size). Their spread doesn't show this error, and how it's shared among the steps is unknown."], "members": [{"member": "Rh(100)", "note": "Rh(EtCp)(chd)* is taken as it lands from the gas, with no full bond from its Rh to the slab. A form with one may be much lower, and may be the one in which it lands on another face. Rh(cyclo[C(CHCH3)CHCHCHCH])(chd)* has a ring that lies on the slab, and holds its Rh by only one carbon, so it's well on the way to splitting.", "r²SCAN+rVV10": 0.97, "optB88-vdW": 0.86, "RPBE": 0.78}, {"member": "Rh(111)", "note": "Rh(EtCp)(chd)* is taken as it lands from the gas, with no full bond from its Rh to the slab. A form with one may be much lower, and may be the one in which it lands on another face. Rh(cyclo[C(CHCH3)CHCHCHCH])(chd)* has a ring that lies on the slab, and holds its Rh by only one carbon, so it's well on the way to splitting.", "rev-vdW-DF2": 1.06, "r²SCAN+rVV10": 1.12, "optB88-vdW": 1.09, "RPBE": 1.09}, {"member": "Rh(211)", "note": "Rh(EtCp)(chd)* has a ring that lies on the slab, and holds its Rh by only one carbon, so it's well on the way to splitting. Rh(cyclo[C(CHCH3)CHCHCHCH])(chd)* has a ring that lies on the slab, and holds its Rh by only one carbon, so it's well on the way to splitting.", "rev-vdW-DF2": 1.61, "r²SCAN+rVV10": 1.72, "optB88-vdW": 1.64, "RPBE": 1.79}]}]}